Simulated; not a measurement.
{"molecule": "GeCp2", "what": "The cross section and rate for the ionisation of bis(cyclopentadienyl)germanium by electrons, with its polarisability, in the gas", "formula": "C10H10Ge", "ligands": {"Cp": "cyclopentadienyl"}, "about": "Each species is calculated as one molecule in vacuum, in its lowest form found. Molecules are chosen to fill series, and some have never been made.", "series": ["The ions of MCp2, in the gas", "The ions of GeX2, in the gas", "The ions of GeCp₂₋ₙ(OH)ₙ, in the gas"], "method": {"structure": "The lowest form found of the neutral, a singlet, from starts that the learned potential OrbMol-v2 proposed. It was relaxed in ωB97X-D3(BJ), in PySCF.", "cross_section": "The binary-encounter-Bethe (BEB) model of Kim and Rudd (Phys. Rev. A 50, 3954), a formula with no fitted constant, on the binding and kinetic energies of Hartree–Fock orbitals from PySCF 2.15.1. Those are in def2-TZVP. The level with the largest share (99%) of the orbital that ωB97X-D3(BJ)'s ion lacks is moved to ωB97M-V's vertical ionisation energy, as is any that lies above that, and the others keep Hartree–Fock's energies, which are often too deep. The rates depend strongly on those levels, so they're rougher than the peak. It's the total over all the ions that a collision gives, but leaves out excitation followed by autoionisation. Orbitals of like energies are listed together. Atoms beyond Ne have that basis uncontracted, and SBKJC core potentials, after Huo and Kim (Chem. Phys. Lett. 319, 576). Ionisation from those cores is left out.", "on_G₀W₀'s_levels": "The same sum, on ωB97X-D3(BJ)'s orbitals in that basis, with their binding energies from PySCF's G₀W₀ (density-fitted, by analytic continuation), and with no level moved. Each estimates a band of the photoelectron spectrum, without spin–orbit coupling, though beyond about 20 eV a real band often breaks up into satellites. Levels that DFT puts deeper than 40 eV only keep DFT's energies, and are marked so. A level's make-up is Löwdin's, in the free atoms' orbitals.", "dipole_and_polarisability": "ωB97M-V without its VV10 term, in PySCF, with all electrons in x2c-TZVPPall and diffuse functions. The polarisability is the electronic part alone, from the dipole in small static fields."}, "checks_against_measurements": ["On 13 measured peak cross sections of main-group molecules (etchants, CO2 and halides of Si, Ga, Ge and Sn), BEB on Hartree–Fock's levels is off by a mean of 1.54 Å² (20.6%), and it misses the limits that were set beforehand (20% in values, 50% in their differences, and 85% of those with the right sign). Its mean signed error is -9.8%, and its largest is 3.71 Å². Its differences between related molecules are 38% off, and 10 of the 11 that are clearly not zero have the right sign. On those 13, BEB on G₀W₀'s levels is off by 22.7%, and misses the limits too. On 7 more (alcohols, oxides of nitrogen and C2H2), which are too few to judge, the two are off by 12.5% and 20.6%, or 16.1% and 19.5% with a rough value for SiMe4.", "The rates, and the cross sections away from the peak, aren't checked.", "On 240 measured photoelectron bands up to 20 eV, of 50 small closed-shell molecules with no metal (matched in order), G₀W₀ is off by a mean of 0.24 eV (1.6%) and at most 1.0 eV, which passes the limit of 3% that was set beforehand. On 58 measured first bands of closed shells, many with heavy atoms, G₀W₀ is off by a mean of 0.15 eV (1.3%) and at most 0.5 eV, which passes the limit of 3% that was set beforehand. Radicals' aren't checked.", "On 16 measured polarisabilities (of hydrides, halides, three metallocenes and OsO4), ωB97M-V is off by a mean of 0.31 Å³ (3.6%), which passes the limit of 6% that was set beforehand, as do its trends. It had no case like this one, so this counts as unchecked."], "vertical_ionisation_energy_eV": {"ωB97M-V": 8.0, "PBE0-D3(BJ)": 7.74, "r²SCAN-D4": 7.61, "B2GP-PLYP-D3(BJ)": 7.85}, "Hartree–Fock_orbitals_[binding_eV,kinetic_eV,electrons]": [[8.0, 29.3, 4, "moved to the ionisation energy"], [9.5, 20.0, 2], [9.6, 23.3, 2], [9.9, 26.3, 2], [14.3, 36.7, 8], [14.4, 28.5, 2], [14.9, 34.3, 6], [15.1, 29.2, 2], [18.1, 15.7, 2], [19.1, 25.8, 4], [20.1, 35.5, 8], [26.1, 40.9, 8], [31.8, 37.1, 4], [305.6, 435.9, 20]], "BEB_cross_section_Å²": {"8 eV": 0.00209, "10 eV": 1.17, "12 eV": 3.14, "15 eV": 5.82, "20 eV": 11.0, "30 eV": 18.7, "50 eV": 24.8, "70 eV": 25.8, "100 eV": 24.7, "200 eV": 19.2, "500 eV": 11.1, "1000 eV": 6.68}, "its_peak": {"eV": 69, "Å²": 25.8}, "BEB_rate_coefficient_for_Maxwellian_electrons_m³_per_s": {"kT = 2 eV": {"value": 1.5e-15, "with_the_methods'_highest_and_lowest_ionisation_energies": [1.5e-15, 1.8e-15]}, "kT = 3 eV": {"value": 9e-15, "with_the_methods'_highest_and_lowest_ionisation_energies": [9e-15, 1e-14]}, "kT = 5 eV": {"value": 4.6e-14, "with_the_methods'_highest_and_lowest_ionisation_energies": [4.6e-14, 4.9e-14]}, "kT = 10 eV": {"value": 2e-13, "with_the_methods'_highest_and_lowest_ionisation_energies": [2e-13, 2.1e-13]}}, "on_G₀W₀'s_levels": {"G₀W₀_levels_[binding_eV,kinetic_eV,electrons,make-up]": [[8.0, 31.4, 4, "98% C 2p"], [9.3, 21.5, 2, "43% C 2p, 28% Ge 4p"], [9.4, 24.8, 2, "77% C 2p, 20% Ge 4p"], [9.6, 28.0, 2, "74% C 2p, 22% Ge 4s"], [12.9, 37.2, 8, "78% C 2p"], [13.2, 34.3, 2, "74% C 2p, 22% H 1s"], [13.5, 25.2, 2, "83% C 2p"], [13.5, 35.2, 6, "71% C 2p, 26% H 1s"], [16.1, 17.1, 2, "54% C 2p, 38% Ge 4s"], [17.3, 26.0, 4, "57% C 2p, 30% H 1s"], [17.8, 36.2, 8, "49% C 2p, 25% C 2s"], [22.2, 41.6, 8, "55% C 2s, 30% C 2p"], [26.7, 37.5, 4, "63% C 2s, 24% C 2p"], [279.6, 435.4, 20, "99% C 1s", "DFT's"]], "BEB_cross_section_Å²": {"8 eV": 0.00516, "10 eV": 1.22, "12 eV": 3.18, "15 eV": 6.69, "20 eV": 12.9, "30 eV": 21.7, "50 eV": 28.1, "70 eV": 29.0, "100 eV": 27.6, "200 eV": 21.3, "500 eV": 12.2, "1000 eV": 7.36}, "its_peak": {"eV": 67, "Å²": 29.0}, "BEB_rate_coefficient_for_Maxwellian_electrons_m³_per_s": {"kT = 2 eV": 1.6e-15, "kT = 3 eV": 9.9e-15, "kT = 5 eV": 5.2e-14, "kT = 10 eV": 2.3e-13}, "agreement": "Its first level, at 7.98 eV, is within 1% of ωB97M-V's vertical ionisation energy. Its peak is 13% above that on Hartree–Fock's levels, and its rate at kT = 3 eV is 10% above theirs."}, "in_ωB97M-V": {"dipole_moment_D": 0.07, "mean_polarisability_Å³": 22.3}, "atoms_in_ωB97X-D3(BJ)_Å": "Ge 0.000 0.000 0.000; C 1.684 0.410 -1.896; C 2.639 0.251 -0.865; C 2.463 -1.020 -0.284; C 1.388 -1.670 -0.948; C 0.905 -0.781 -1.963; H 1.555 1.289 -2.529; H 3.353 1.008 -0.540; H 3.024 -1.426 0.559; H 1.029 -2.683 -0.763; H 0.132 -1.007 -2.698; C -2.228 0.129 -0.790; C -2.457 1.031 0.283; C -2.335 0.319 1.493; C -2.032 -1.029 1.192; C -1.971 -1.162 -0.225; H -2.293 0.359 -1.855; H -2.652 2.099 0.182; H -2.405 0.746 2.494; H -1.867 -1.831 1.913; H -1.828 -2.090 -0.781", "run_times": ["ωB97X-D3(BJ) relaxations of a neutral species, with its vibrations, and its single points in four functionals and with spin–orbit coupling, and its ions at that structure, its Hartree–Fock orbitals and its dipole in small fields, in PySCF (21 atoms): 784 s on 16 vCPUs (AMD EPYC).", "ωB97X-D3(BJ) single points of a neutral and its cation, with the neutral's Hartree–Fock orbitals and G0W0 levels, in PySCF (21 atoms): 192 s on 16 vCPUs (Intel Xeon)."]}